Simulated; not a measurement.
{"formula": "Zr2SnSiTe2", "space_group": "P-4m2", "property": "Bader charges", "method": {"name": "r²SCAN, with Bader's analysis of the density", "program": "our DFT code", "known_error": "In our tests on over 100 crystals, our DFT code's and VASP's mean charges of an element differed by 0.01 e in the median, and by about 0.3 e at most, in perchlorates, where our DFT code's match a calculation with all the electrons."}, "notes": ["A Bader charge is not an oxidation state: in a salt it's usually smaller, and in an alloy it also counts how the atoms share the space.", "Our own script averages the atoms' charges, and gives any maximum of the density on a bond between two like atoms of a non-metal or metalloid to those atoms.", "Electrons between the atoms, as in an electride, count as an atom's unless the density has a maximum there.", "The values leave out spin–orbit coupling."], "structure": {"cell": {"a": 3.946, "c": 8.782}, "sites": [["Zr", "2g", 0, 0.5, 0.2531], ["Sn", "1a", 0, 0, 0], ["Si", "1b", 0.5, 0.5, 0], ["Te", "2g", 0, 0.5, 0.6224]], "relaxed_in": "r²SCAN", "starting_structure": "a calculated one from the Open Quantum Materials Database"}, "values": {"mean_charges_e": {"Zr": 1.55, "Sn": -0.37, "Si": -0.81, "Te": -0.96}, "mean_basin_volumes_Å3": {"Zr": 15.1, "Sn": 23.5, "Si": 21.7, "Te": 30.7}}, "ground_state": {"method": "r²SCAN", "program": "our DFT code", "energy_above_hull_meV_per_atom": 55, "magnetic_order": "none"}, "run_times": {"this_property": ["Our DFT code, r²SCAN single point with Bader charges (6 atoms, 648 k-points): 19 s on 4 vCPUs (AMD EPYC)."]}}